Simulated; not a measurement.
{"formula": "K3WBr2Cl6", "space_group": "C2/m", "property": "orbital make-up of the electronic states", "method": {"name": "r²SCAN+U+rVV10 (U = 3 eV on W), with Löwdin's projections of the states", "program": "our DFT code", "known_error": "In our tests on eleven compounds of Cr to Ni, VASP's U, which acts on other orbitals than our DFT code's, gave the d states 1 to 9 points more of the valence edge, in one made the lowest empty state another band's, and moved the d states' centre up by up to 0.4 eV and the anion's p down by up to 0.6 in the five where those were compared, while another choice of orbitals often changes a share by 10 to 60% of itself."}, "notes": ["Our DFT code projects the states on free atoms' orbitals, made orthogonal by Löwdin's method, and our own script averages over energy, so counts and shares are approximate.", "A shell's centre is the mean energy of the middle 80% of its filled states, over all its element's atoms, and its marks are the means around their 10% and 90% points. Its count includes its share of the bonds, so a formally empty shell has one too.", "Energies are from the valence-band top, and states are counted down to −17 eV. A shell may have gaps between its marks, so its centre is a mean and needn't be a level. Weight in a distant band can pull a mark far out, and the centre too.", "The U lowers the filled states of the shell that it acts on and raises the empty ones, so these figures depend on its size.", "The shares of the highest filled and the lowest empty state are means over any states that are degenerate with them. Those within 0.3 eV can differ, since a flatter band nearby can outweigh that state.", "The rest of the states lies in shells that aren't named, such as most elements' outer s, or in no orbital, as between the atoms. Most metals' empty p shells aren't projected on, so their neighbours' counts and shares take in part of that weight.", "These states are calculated without spin–orbit coupling, which would split Br 4p and W 5d.", "The remaining notes are on the crystal's structure and ground state.", "The magnetic orders were compared without spin–orbit coupling, which is strong on W, and can change which is lowest.", "r²SCAN+U+rVV10 can choose the wrong magnetic order, or give one to a crystal that really has none.", "A U can give moments to a compound with one d electron that really has none, as it does the metal SrVO₃, and VO₂, whose ions really pair."], "caution": "The crystal's structure or ground state is in some doubt; see the notes after the results.", "values": {"filled_shells": {"K 3p": {"electrons_per_atom": 6.0, "centre_eV": -12.18, "lower_mark_eV": -12.4, "upper_mark_eV": -11.9}, "W 5d": {"electrons_per_atom": 4.1, "centre_eV": null, "lower_mark_eV": null, "upper_mark_eV": -1.5}, "Br 4p": {"electrons_per_atom": 5.8, "centre_eV": -0.33, "lower_mark_eV": -0.6, "upper_mark_eV": -0.1}, "Cl 3p": {"electrons_per_atom": 5.4, "centre_eV": -2.93, "lower_mark_eV": -4.9, "upper_mark_eV": -1.5}}, "shares_within_0.3_eV_of_the_valence_band_top_percent": {"Br 4p": 93, "Cl 3p": 4, "W 5d": 2, "the rest": 2}, "shares_within_0.3_eV_of_the_conduction_band_bottom_percent": {"W 5d": 65, "Cl 3p": 31, "Br 4p": 1, "the rest": 3}, "shares_of_the_highest_filled_state_percent": {"Br 4p": 98, "Cl 3p": 1, "the rest": 1}, "shares_of_the_lowest_empty_state_percent": {"W 5d": 65, "Cl 3p": 31, "the rest": 5}, "other_spins_edge_below_the_valence_band_top_eV": 0.01, "other_spins_edge_above_the_conduction_band_bottom_eV": 0.56, "top_and_bottom_have_opposite_spins": false}, "structure": {"cell": {"a": 15.953, "b": 8.509, "c": 5.523, "beta": 91.44}, "sites": [["K", "2a", 0, 0, 0], ["K", "4f", 0.25, 0.25, 0.5], ["W", "2d", 0, 0.5, 0.5], ["Br", "4i", 0.1941, 0, 0.0915], ["Cl", "4i", 0.3826, 0, 0.7481], ["Cl", "8j", 0.0648, 0.304, 0.7348]], "relaxed_in": "r²SCAN+U+rVV10 (U = 3 eV on W)", "starting_structure": "a calculated one from the Alexandria database"}, "ground_state": {"method": "r²SCAN+U+rVV10", "program": "our DFT code", "energy_above_hull_meV_per_atom": 104, "magnetic_order": "ferromagnetic", "kind_of_order_is_decided_in_this_method": false}, "notes_on_the_results": {"notes": ["Part of W 5d lies far down, among the s bands, which pull its lower mark down to −10.7 eV, and can pull its centre too, which comes out at −4.60 eV, so neither is given as a value.", "The highest energy at which K 3p holds most of the states is −11.68 eV, and the next band begins 6.05 eV above that.", "The remaining notes are on the crystal's structure and ground state.", "The magnetic order is undecided, since the lowest states are too close to rank with confidence.", "The electrons with a U may settle in several states, and this is the lowest that a search found in this cell.", "The gap in r²SCAN+U+rVV10 may be too narrow, but a U on Mo or W can also open a gap in a crystal that is really a metal."]}, "run_times": {"this_property": ["Our DFT code, r²SCAN+U+rVV10 single point with density of states (12 atoms, 96 k-points, 640-point k-mesh for the density of states, spin-polarised): 96 s on 16 vCPUs (Intel Xeon)."]}}